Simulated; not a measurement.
{"formula": "NbVCu2Ge4", "space_group": "P4mm", "property": "orbital make-up of the electronic states", "method": {"name": "r²SCAN, with Löwdin's projections of the states", "program": "our DFT code", "known_error": "In our tests on 61 crystals, our DFT code and VASP agreed within 0.05 eV on a centre and 1 point on a share nine times in ten, but another choice of orbitals often changes a share by 10 to 60% of itself, and typically moves a centre by 0.1 eV, or by 0.3 for an early metal's d and 0.7 for a metal's p."}, "notes": ["Our DFT code projects the states on free atoms' orbitals, made orthogonal by Löwdin's method, and our own script averages over energy, so counts and shares are approximate.", "A shell's centre is the mean energy of the middle 80% of its filled states, over all its element's atoms, and its marks are the means around their 10% and 90% points. Its count includes its share of the bonds, so a formally empty shell has one too.", "Energies are from the Fermi level, and states are counted down to −12 eV, or −17 for Nb 4d, V 3d, Ge 4s and Ge 4p. A shell may have gaps between its marks, so its centre is a mean and needn't be a level. Weight in a distant band can pull a mark far out, and the centre too.", "Densities of states are of both spins, and are converged to about 5%, except beside narrow peaks and in dips. Those at the Fermi level are averaged over about 0.1 eV, so beside a steep edge they take in its tail.", "The rest of the states lies in shells that aren't named, such as most elements' outer s, or in no orbital, as between the atoms. Most metals' empty p shells aren't projected on, so their neighbours' counts and shares take in part of that weight."], "caution": "The crystal's structure or ground state is in some doubt; see the notes after the results.", "structure": {"cell": {"a": 3.637, "c": 8.797}, "sites": [["Nb", "1a", 0, 0, 0], ["V", "1b", 0.5, 0.5, 0.4516], ["Cu", "2c", 0.5, 0, 0.7178], ["Ge", "1a", 0, 0, 0.5315], ["Ge", "1b", 0.5, 0.5, 0.9064], ["Ge", "2c", 0.5, 0, 0.233]], "relaxed_in": "r²SCAN", "starting_structure": "a calculated one from the Open Quantum Materials Database"}, "values": {"filled_shells": {"Nb 4d": {"electrons_per_atom": 4.5, "centre_eV": -2.82, "lower_mark_eV": -7.4, "upper_mark_eV": -0.7}, "V 3d": {"electrons_per_atom": 4.1, "centre_eV": -1.93, "lower_mark_eV": -5.2, "upper_mark_eV": -0.4}, "Cu 3d": {"electrons_per_atom": 9.7, "centre_eV": -3.82, "lower_mark_eV": -5.1, "upper_mark_eV": -2.5}, "Ge 4s": {"electrons_per_atom": 1.4, "centre_eV": -9.47, "lower_mark_eV": -12.3, "upper_mark_eV": -4.3}, "Ge 4p": {"electrons_per_atom": 2.9, "centre_eV": -4.2, "lower_mark_eV": -8.7, "upper_mark_eV": -1.5}}, "states_at_the_fermi_level_per_eV_per_atom": 0.23, "mean_states_per_eV_per_atom_in_ranges_from_the_fermi_level": {"−1.5 to 0 eV": 0.41, "−0.3 to 0 eV": 0.28, "0 to 0.3 eV": 0.21, "0 to 1.5 eV": 0.51}, "shares_at_the_fermi_level_percent": {"V 3d": 48, "Nb 4d": 28, "Ge 4p": 14, "Cu 3d": 4, "Ge 4s": 2, "the rest": 4}, "states_at_the_fermi_level_per_eV_per_atom_of_its_element": {"Nb 4d": 0.52, "V 3d": 0.88, "Cu 3d": 0.035, "Ge 4s": 0.01, "Ge 4p": 0.066}}, "ground_state": {"method": "r²SCAN", "program": "our DFT code", "energy_above_hull_meV_per_atom": 36, "magnetic_order": "antiferromagnetic", "kind_of_order_is_decided_in_this_method": false}, "notes_on_the_results": {"notes": ["Within 1.5 eV of the Fermi level the density of states, per eV and atom and averaged over about 0.1 eV, is highest (0.89) at +0.80 eV. It stays above half of that from +0.53 to +1.03 eV. Within 1.5 eV of the Fermi level it is lowest (0.21) at +0.05 eV.", "The remaining notes are on the crystal's structure and ground state.", "The magnetic order is undecided, since the lowest states are too close to rank with confidence. DFT often gives a metal weak moments that the real one lacks, so this one's may not be real."]}, "run_times": {"this_property": ["Our DFT code, r²SCAN single point with density of states (16 atoms, 300 k-points, 1,296-point k-mesh for the density of states, spin-polarised): 3.3 min on 16 vCPUs (AMD EPYC)."]}}